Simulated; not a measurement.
{"formula": "Eu5(BO3)3Cl", "space_group": "C222_1", "property": "band gap and magnetic moments under pressure", "method": {"name": "r²SCAN, from cells of slightly less and more volume with the shape and atoms relaxed, at 0 K", "program": "dft", "known_error": "In our tests of r²SCAN on nine mostly stiff crystals without moments, the gap's dE/d ln V was on average 1.0 eV from the measured one and its dE/dP 7 meV per GPa, though a soft crystal's error per GPa can be many times that, and those tests say nothing of a magnet's slopes."}, "notes": ["The remaining notes are on the crystal's structure and ground state.", "r²SCAN can make the volume of a compound of divalent Eu 5% too small.", "r²SCAN puts europium's filled 4f states too high, so the real gap may be much wider than r²SCAN's.", "r²SCAN can choose the wrong magnetic order, or give one to a crystal that really has none."], "caution": "Some of these results are doubtful; see the notes after them.", "values": {"gap_slope_with_pressure_meV_per_GPa": -2.6, "gap_slope_with_log_volume_eV": 0.21, "least_direct_gap_slope_with_log_volume_eV": 0.19, "log_moment_slope_with_log_volume": 0.01, "hydrostatic_bulk_modulus_GPa": 82.2}, "structure": {"cell": {"a": 9.958, "b": 14.168, "c": 7.365}, "sites": [["Eu", "4a", 0.238, 0, 0], ["Eu", "4b", 0, 0.3645, 0.25], ["Eu", "4b", 0, 0.6372, 0.25], ["Eu", "8c", 0.1325, 0.1272, 0.5616], ["B", "4a", 0.6289, 0, 0], ["B", "8c", 0.1988, 0.2129, 0.9698], ["O", "4a", 0.4891, 0, 0], ["O", "8c", 0.1196, 0.147, 0.8848], ["O", "8c", 0.1469, 0.3005, 0.0117], ["O", "8c", 0.1676, 0.3074, 0.5096], ["O", "8c", 0.1952, 0.4994, 0.1638], ["Cl", "4b", 0, 0.0507, 0.25]], "relaxed_in": "r²SCAN", "starting_structure": "a calculated one from the Materials Project"}, "ground_state": {"method": "r²SCAN", "program": "dft", "energy_above_hull_meV_per_atom": 26, "band_gap_eV": 0.4, "magnetic_order": "ferromagnetic"}, "notes_on_the_results": {"notes": ["With 1% less and more volume (steps of 0.01 in ln V), and the shape and atoms relaxed, in the same magnetic order, the pressure changes by +0.84 and −0.80 GPa, which is a bulk modulus of 82.2 GPa. Each 1% of volume changes a by 0.22%, b by 0.46% and c by 0.31%.", "The r²SCAN gap changes by −2 meV when squeezed and by +2 meV when stretched, so dE/d ln V is 0.21 eV and dE/dP is −2.6 meV per GPa.", "The least direct gap changes by −2 meV when squeezed and by +2 meV when stretched, so its dE/d ln V is 0.19 eV and its dE/dP is −2.3 meV per GPa.", "The integral of the spin density's size, which is 1.97 μB per atom, changes by −0.01% when squeezed and by +0.01% when stretched, so d ln m/d ln V is 0.01. The net moment doesn't change.", "A slope of under 1 eV in the volume is within the method's error, so even its sign is unsure.", "The remaining notes are on the crystal's structure and ground state.", "Going by its formulas, the lowest mixture of competing phases holds more trivalent Eu than the crystal does. r²SCAN binds that ion too weakly, and so puts the crystal too low against that mixture."]}, "run_times": {"this_property": ["r²SCAN relaxation in a fixed cell, 6 runs (36 atoms, 105 k-points, spin-polarised): from 2.1 min (5 steps) to 4.3 min (3 steps) on 16 vCPUs, summing to 19 min.", "r²SCAN single point with band energies, 3 runs (36 atoms, 105 k-points, bands at 32 k-points, spin-polarised): 1.9 to 2.5 min each on 16 vCPUs (Intel Xeon), summing to 6.3 min.", "Together these used 6.8 vCPU-hours."]}}